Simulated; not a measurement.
{"formula": "Cs2KDyCl6", "space_group": "Fm-3m", "property": "band gap", "method": {"name": "HSE06, without phonons or spin–orbit coupling", "program": "our DFT code"}, "notes": ["Real 4f levels can lie within the gap, and absorb light below it.", "The remaining notes are on the crystal's structure and ground state.", "Dy is calculated as trivalent, with its 4f electrons held in the core, so their moment and levels are left out. Its PAW file is pslibrary's, regenerated with an added f projector that was set by agreement with VASP."], "structure": {"cell": {"a": 11.067}, "sites": [["Cs", "8c", 0.25, 0.25, 0.25], ["K", "4a", 0, 0, 0], ["Dy", "4b", 0.5, 0.5, 0.5], ["Cl", "24e", 0.2641, 0, 0]], "relaxed_in": "r²SCAN+rVV10", "starting_structure": "a calculated one from the Materials Project"}, "values": {"band_gap_eV": 6.62, "gap_type": "direct", "valence_top_at": "Γ", "conduction_bottom_at": "Γ", "least_direct_gap_eV": 6.62}, "ground_state": {"method": "r²SCAN+rVV10", "program": "our DFT code", "energy_above_hull_meV_per_atom": 10, "band_gap_eV": 5.84, "magnetic_order_without_4f_moments": "none"}, "notes_on_the_results": {"notes": ["The remaining notes are on the crystal's structure and ground state.", "Another structure of this formula, one from Alexandria in space group P2_1/c, lies 9 meV per atom below the crystal."], "on_the_method": {"known_error": "In our tests on 19 halides to which it gave over 6 eV, HSE06 was 2 eV narrower than the measured gap on average."}}, "run_times": {"this_property": ["Our DFT code, HSE06 single point with band energies (10 atoms, 16 k-points, bands at 2 k-points): 22 s on 16 vCPUs (Intel Xeon)."]}}